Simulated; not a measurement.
{"formula": "MgNiTi2O6", "space_group": "R3", "property": "Bader charges", "method": {"name": "r²SCAN+U (U = 2.4 eV on Ni and 1.4 eV on Ti), with Bader's analysis of the density", "program": "our DFT code", "known_error": "In our tests on over 100 crystals, our DFT code's and VASP's mean charges of an element differed by 0.01 e in the median, and by about 0.3 e at most, in perchlorates, where our DFT code's match a calculation with all the electrons."}, "notes": ["A Bader charge is not an oxidation state: in a salt it's usually smaller, and in an alloy it also counts how the atoms share the space.", "Our own script averages the atoms' charges, and gives any maximum of the density on a bond between two like atoms of a non-metal or metalloid to those atoms.", "The remaining notes are on the crystal's structure and ground state.", "In our tests on oxides of divalent Mn or Ni, the gap in r²SCAN with a U was mostly too narrow, by up to 1.8 eV.", "r²SCAN+U can choose the wrong magnetic order, or give one to a crystal that really has none."], "structure": {"cell": {"a": 5.047, "c": 13.852}, "sites": [["Mg", "3a", 0, 0, 0], ["Ni", "3a", 0, 0, 0.2954], ["Ti", "3a", 0, 0, 0.5022], ["Ti", "3a", 0, 0, 0.7907], ["O", "9b", 0.0184, 0.6476, 0.0658], ["O", "9b", 0.0358, 0.3525, 0.559]], "relaxed_in": "r²SCAN+U (U = 2.4 eV on Ni and 1.4 eV on Ti)", "starting_structure": "a calculated one from the Materials Project"}, "values": {"mean_charges_e": {"Mg": 1.77, "Ni": 1.36, "Ti": 2.35, "O": -1.31}, "mean_basin_volumes_Å3": {"Mg": 4.7, "Ni": 8.9, "Ti": 6.9, "O": 12.4}}, "ground_state": {"method": "r²SCAN+U", "program": "our DFT code", "energy_above_hull_meV_per_atom": 0, "magnetic_order": "antiferromagnetic"}, "run_times": {"this_property": ["Our DFT code, r²SCAN+U single point with Bader charges (20 atoms, 256 k-points, spin-polarised): 31 s on 16 vCPUs (AMD EPYC)."]}}